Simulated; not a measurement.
{"formula": "C4H8N2O5", "space_group": "Pnma", "property": "band gap", "method": {"name": "HSE06, without phonons or spin–orbit coupling, but for the values that name the coupling", "program": "dft", "known_error": "In our tests on crystals of molecules or rare-gas atoms, HSE06's gap was 2 to 4.6 eV narrower than our G₀W₀'s and 3.8 narrower than one measured band gap, though 0.3 above one edge of absorption."}, "notes": ["Coordinates of k are in the reciprocal axes of the conventional cell."], "values": {"band_gap_eV": 5.61, "gap_type": "indirect", "valence_top_at": "zone-boundary point k = (0, 0.5, 0.5)", "conduction_bottom_at": "Γ", "least_direct_gap_eV": 5.64, "least_direct_gap_at": "Γ", "band_gap_with_spin_orbit_eV": 5.61}, "structure": {"cell": {"a": 12.602, "b": 5.778, "c": 8.763}, "sites": [["C", "4c", 0.015, 0.25, 0.1293], ["C", "4c", 0.0765, 0.25, 0.3917], ["C", "4c", 0.1894, 0.25, 0.3385], ["C", "4c", 0.2057, 0.25, 0.1692], ["H", "4c", 0.1304, 0.25, 0.9616], ["H", "4c", 0.1409, 0.25, 0.6846], ["H", "4c", 0.2514, 0.25, 0.771], ["H", "4c", 0.4233, 0.25, 0.6601], ["H", "4c", 0.441, 0.25, 0.8392], ["H", "4c", 0.42, 0.25, 0.1806], ["H", "8d", 0.2298, 0.0989, 0.3863], ["O", "4c", 0.0539, 0.25, 0.5282], ["O", "4c", 0.1743, 0.25, 0.785], ["O", "4c", 0.2934, 0.25, 0.1087], ["O", "4c", 0.3877, 0.25, 0.759], ["O", "4c", 0.4398, 0.25, 0.459], ["N", "4c", 0.1176, 0.25, 0.0794], ["N", "4c", 0.4987, 0.25, 0.2154]], "relaxed_in": "r²SCAN+rVV10", "starting_structure": "a measured one from the Crystallography Open Database"}, "ground_state": {"method": "r²SCAN+rVV10", "program": "dft", "energy_above_hull_meV_per_atom": 88, "band_gap_eV": 4.3, "magnetic_order": "none"}, "notes_on_the_results": {"notes": ["Spin–orbit coupling doesn't change the gap in r²SCAN on this structure, and so is taken not to change HSE06's.", "The remaining notes are on the crystal's structure and ground state.", "Its volume ends 9% smaller and its cell's b ends 7% shorter than in the measured structure from which it began. The calculation leaves out thermal and zero-point expansion."]}, "run_times": {"this_property": ["HSE06 single point with band energies (76 atoms, 18 k-points, bands at 8 k-points): 52 s on 32 vCPUs (Intel Xeon).", "r²SCAN single point, 2 runs (76 atoms): 11 s (60 k-points) and 15 s (16 k-points) on 16 vCPUs.", "r²SCAN single point with band energies, 5 runs (76 atoms, 16 k-points): from 6 s (bands at 6 k-points) to 49 s (bands at 43 k-points) on 16 vCPUs, summing to 1.7 min.", "r²SCAN+SOC single point with band energies (76 atoms, 16 k-points, with a search for the band edges over many further k-points): 44 s on 16 vCPUs (Intel Xeon).", "Together these used 73 vCPU-minutes.", "Of these, the runs added for a study of the band edges with spin–orbit coupling (methods run: r²SCAN, r²SCAN+SOC) used 45 vCPU-minutes.", "A calculation may also rest on runs that weren't added for it."]}}